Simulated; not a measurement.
{"formula": "BiFe(BO3)2", "space_group": "R-3", "property": "dielectric response", "method": {"name": "r²SCAN+U (U = 2.5 eV on Fe) finite displacements for the vibrations and the Born charges, by forces and Berry phases, and HSE06 perturbation theory for the electronic permittivity, at 0 K, in its magnetic order and averaged over that order's domains", "program": "dft", "known_error": "In our tests of this method on magnetic insulators in which HSE06 gave a value, most of them with a U, the electronic permittivity was typically 5% from the measured one (12 crystals, whose mean errors reached 10%), and the static one typically 7% (15, many measured at room temperature, whose mean errors reached 21%)."}, "notes": ["Perturbation theory here doesn't take r²SCAN with spin, so the electronic permittivity is HSE06's, on the same structure.", "The indices and the reflectance, at normal incidence, hold well below the gap and above the vibrations, and the polarisability is by Clausius and Mossotti's relation. A single permittivity is a mean over directions, and the single index and the reflectance follow from the mean electronic permittivity. The principal indices are listed lowest first, and the birefringence is their spread.", "Tensors have x along a and y in the plane of a and b, and a Born tensor is that of the atom at its site's listed position, with a row for each direction of the field.", "The listed frequencies are harmonic, at Γ and transverse, with each degenerate set given once. Stability away from Γ wasn't calculated.", "The values leave out spin–orbit coupling.", "The remaining notes are on the crystal's structure and ground state.", "In our tests on oxides, the gap in r²SCAN with a U missed measured ones by 0.5 eV on average, and was about as often too wide as too narrow.", "r²SCAN+U can choose the wrong magnetic order, or give one to a crystal that really has none."], "values": {"static_permittivity": 20.9, "electronic_permittivity": 4.44, "ionic_permittivity": 16.5, "refractive_index": 2.11, "principal_refractive_indices": [2.05, 2.135, 2.135], "birefringence": 0.085, "reflectance_below_the_gap": 0.127, "electronic_polarisability_Å3_per_formula_unit": 13.8, "static_permittivity_tensor": [[18.7, 0, 0], [0, 18.7, 0], [0, 0, 25.3]], "electronic_permittivity_tensor": [[4.56, 0, 0], [0, 4.56, 0], [0, 0, 4.2]], "born_charges_e": [{"site": "Bi", "mean": 4.85, "tensor": [[4.68, -0.05, 0], [0.05, 4.68, 0], [0, 0, 5.2]]}, {"site": "Fe", "mean": 4.11, "tensor": [[3.99, 0.27, 0], [-0.27, 3.99, 0], [0, 0, 4.33]]}, {"site": "B", "mean": 2.35, "tensor": [[3.24, -0.27, 0], [0.27, 3.24, 0], [0, 0, 0.57]]}, {"site": "O", "mean": -2.28, "tensor": [[-2.3, -0.31, -0.78], [-0.41, -2.75, 0.61], [-0.7, 0.52, -1.78]]}], "infrared_active_frequencies_cm-1": [116, 126, 197, 241, 287, 295, 604, 711, 942, 1208], "permittivity_that_each_adds": [4.18, 4.89, 0.18, 1.07, 0.89, 4.24, 0.12, 0.17, 0.0, 0.71], "other_optical_frequencies_cm-1": [215, 268, 357, 446, 618, 736, 945, 1236], "highest_polar_longitudinal_frequency_cm-1": 1354}, "structure": {"cell": {"a": 4.875, "c": 15.823}, "sites": [["Bi", "3a", 0, 0, 0], ["Fe", "3b", 0, 0, 0.5], ["B", "6c", 0, 0, 0.2399], ["O", "18f", 0.0331, 0.4069, 0.9089]], "relaxed_in": "r²SCAN+U (U = 2.5 eV on Fe)", "starting_structure": "a calculated one, made by putting other elements into a structure from the Materials Project or the Crystallography Open Database and relaxing it with the learned potential PET-OMat"}, "ground_state": {"method": "r²SCAN+U", "program": "dft", "energy_above_hull_meV_per_atom": 11, "magnetic_order": "antiferromagnetic"}, "notes_on_the_results": {"notes": ["Of the 16.5 that the ions add to the mean permittivity, 4.89 comes from the vibration at 126 cm⁻¹ (kinetic energy 55% O and 36% Bi), 4.24 from that at 295 cm⁻¹ (56% Fe and 40% O) and 4.18 from that at 116 cm⁻¹ (42% Bi, 34% O and 18% Fe). The polar vibrations' mean frequency, weighted by what each adds and taken over inverse squares, is 153 cm⁻¹.", "The lowest optical vibration's kinetic energy is 42% Bi, 34% O and 18% Fe, and the highest one's 75% B and 25% O.", "The structure's symmetry forbids piezoelectricity.", "For comparison, the crystal was relaxed again and calculated wholly in PBEsol, with a U of 3.5 eV on Fe. Its volume there is 0.4% smaller. Its gap on the k-mesh is then 1.72 eV. That gives a mean electronic permittivity of 5.47 and a static one of 21.9, with the lowest vibration at 114 cm⁻¹. That relaxation, and any run in PBEsol with phonons or Berry phases, count in this record's times, but not in its values."]}, "run_times": {"this_property": ["r²SCAN+U finite-difference Γ-point phonons with their ground state (20 atoms, 80 k-points, spin-polarised): 4.3 min on 16 vCPUs (AMD EPYC).", "r²SCAN+U single point with Berry-phase polarisation, 31 runs (20 atoms, 120 k-points, spin-polarised): 12 to 31 s each on 16 vCPUs (AMD EPYC), summing to 13 min.", "HSE06 single point (20 atoms, 24 k-points, spin-polarised): 28 s on 16 vCPUs (AMD EPYC).", "HSE06 DFPT permittivity and Born charges with their ground state (20 atoms, 24 k-points, further k-points of its own for the field's response, spin-polarised): 3.2 min on 32 vCPUs (AMD EPYC).", "PBEsol+U single point (20 atoms, 40 k-points, spin-polarised): 12 s on 4 vCPUs (AMD EPYC).", "PBEsol+U single point (20 atoms, 192 k-points, spin-polarised): 17 s on 16 vCPUs (AMD EPYC).", "PBEsol+U relaxation (20 atoms, 40 k-points, spin-polarised, 5 steps): 11 s on 16 vCPUs (AMD EPYC).", "PBEsol+U single point with band energies, 2 runs (20 atoms, 192 k-points, spin-polarised): 19 s (bands at 46 k-points) and 30 s (bands at 186 k-points) on 16 vCPUs (AMD EPYC).", "PBEsol+U DFPT Γ-point phonons, permittivity and Born charges with their ground state (20 atoms, 80 k-points, further k-points of its own for the field's response, spin-polarised): 99 s on 16 vCPUs (AMD EPYC).", "Together these used 7.2 vCPU-hours."]}}